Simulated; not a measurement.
{"reaction": "[Ru(H₂O)₆]³⁺ + C₄H₄O₄²⁻ ⇌ [Ru(C₄H₅O₄)(OH)(H₂O)₄]⁺ + H₂O", "what": "Binding of C₄H₄O₄²⁻, to give Ru(III) with 1 × succinate, at a net charge of +1", "ligand": {"name": "succinate", "as_a_neutral_molecule": "C₄H₆O₄", "SMILES_without_its_movable_protons,_and_with_its_donors_numbered": "[O-:1]C(=[O:2])CCC([O-:3])=[O:4]"}, "about": "An equilibrium in water at 25 °C and infinite dilution, of the sort that decides what wet etches, cleans and polishes dissolve and keep in solution. A complex here has one central atom, and is given in its lowest form found, with whatever number of bound waters that has. Ions and ligands are crossed to fill series, so many of these species would really precipitate, polymerise or react further, or form too slowly to be seen, and none of that is considered.", "series": ["Binding of C₄H₄O₄²⁻, to give M(III) with 1 × succinate, at a net charge of +1", "Binding of L, with a charge of −2, to give Ru(III) with 1 × L, at a net charge of +1", "Binding of C₄H₄O₄²⁻, to give Ru(III) with n × succinate, at a net charge of +3 − 2n"], "method": {"solvent": "There are two models of the water, both inside a continuum. The fuller one gives each solute 12 explicit outer waters, beyond any that are bound to its centre. The other has no outer waters. The continuum has no hydrogen bonds, and hydrates small or highly charged ions too weakly, so without outer waters a reaction that neutralises charge is often too favourable by many powers of ten.", "structures": "The learned potential OrbMol-v2, with a cheap continuum and corrections from DFT, searched the number of bound waters, the donors, the protons' places, the shape and the conformation. The lowest forms were then relaxed in B3LYP-D4 by PySCF, in C-PCM water with SMD's radii, with def2-SVP on H to F, def2-TZVP on heavier atoms (less the main groups' f functions), and diffuse functions on N, chalcogens and halogens. They were ranked by their free energy in ωB97M-V, the main method, less 8 kJ/mol for each bound water, which is our estimate of its gain from outer waters. The lowest was given outer waters, as were any close second and any likely form with one or two more bound waters, which may last only among outer ones. The lowest of those was then taken, by that method and the potential's vibrations, or by DFT's own where those were in doubt. It's used in every method. The model with no outer waters uses the form from which that cluster was begun, which needn't be its own lowest. Except under its clusters, a species is described below as it is with no outer waters.", "outer_waters": "The learned potential searched about 250 arrangements of the outer waters on that form, and B3LYP-D4 relaxed the whole of the likeliest cluster in which the solute keeps its protons and ligands. Its vibrations are from one-sided differences of DFT's forces, less the potential's estimate of their anharmonic error. A solute X has the chemical potential of X(H₂O)₁₂, less that of (H₂O)₁₂ at a twelfth of the liquid's concentration. One minimum so stands for the liquid's many arrangements. Bound waters may come off as it relaxes, which leaves more than 12 outer ones, and those further ones are subtracted at water's own chemical potential. The solute's conformation isn't searched again among the waters, so it may keep an inner hydrogen bond that they would really open. A free ligand, or an ion with only water's ligands, usually has the mean of two or three independent searches. Any CCSD(T) value with outer waters is ωB97M-V's, plus what CCSD(T) changes in the reaction without them, in which each proton is for this counted as H₃O⁺ less H₂O. There is none if a species has another form among the waters.", "free_energies": "All methods share the terms for nuclear motion: a rigid rotor with B3LYP-D4's unscaled harmonic vibrations, from differences of its forces, with Grimme's free-rotor entropy for modes under about 100 cm⁻¹. Small imaginary wavenumbers, which waters' nearly free turns often give, count as real. The terms include the spin's multiplicity and the symmetry number, which for a complex and its clusters is that of its donors on the nearest ideal polyhedron, halved if it's chiral and its ligand isn't. A linear complex has the whole molecule's, if that is larger. Other forms, conformers and orbital degeneracy aren't counted. Solutes are at 1 mol/L, and water is the pure liquid.", "energies": "Final energies are single points by PySCF, in the def2-TZVPD basis with density fitting, in SMD's continuum of water at 25 °C, with SMD18's radii for Br and I and at least 2 Å for each metal. Elements past Kr have def2's scalar-relativistic core potentials, and there is no other relativity, no spin–orbit coupling and no counterpoise correction. The second continuum is C-PCM, with 1.2 times the van der Waals radii (1.32 Å for H, and at least 2.4 Å for metals) and no surface tensions. The values in a vacuum are on the same structures. There most ions with two or more negative charges don't bind their last electrons, which only the basis holds in. Open shells are unrestricted. Several fillings of the centre's open shell were tried where its levels lie close.", "water": "With outer waters, a water molecule's chemical potential is the step from (H₂O)₁₂ to (H₂O)₁₃, by the means of about 16 searches of each. Without them, it's that of one molecule in the continuum, at 55.34 mol/L.", "properties": "Charges, spins and Wiberg's bond orders are of ωB97M-V's orbitals in SMD, in intrinsic atomic orbitals that are built on the free atoms' Hartree–Fock orbitals. The frontier levels are that calculation's too, where the lowest empty one is often a diffuse state, and the dipole is about the centre of mass.", "tests": "Of 464 species that were searched again with twice the starts, 13 came out over 14 kJ/mol lower with outer waters, which is 2.5 powers of ten in a constant, and 13 as much higher. The largest fall was 25 kJ/mol. Of 925 searches of outer waters on ions that had several, 1 ended over 25 kJ/mol above their middle one, or the lower of two. Such a stray is left out, but wouldn't be noticed in a complex with a ligand, which nearly always has only one. In 189 reactions with no outer waters, ωB97M-V/def2-QZVPPD was 2.9 kJ/mol from the main method on average (4.2% of their free energies' mean size). In 189 reactions with no outer waters, ωB97M-V by Psi4 was 0.9 kJ/mol from the main method on average (1.3% of their free energies' mean size).", "runs": "The runs below include those on rival forms, whose warnings needn't apply to the forms that are used."}, "results": [{"model": "with 12 outer waters", "equation": "[Ru(H₂O)₆]³⁺ + C₄H₄O₄²⁻ ⇌ [Ru(C₄H₅O₄)(OH)(H₂O)₄]⁺ + H₂O", "known_error": "Against 553 binding constants that were measured, or follow from measured constants, ωB97M-V's values with 12 outer waters were 2.5 powers of ten off on average (50% of their mean size), with a mean error of +1.8. The other methods' average misses were: PBE0-D3(BJ) 3.3, r²SCAN-D4 2.9, CCSD(T) 2.5 (on 131). Between like-charged cases that differ only in the ion or the ligand, the 2741 changes were off by 67% of their measured mean size, and 92% of the 1754 of a power of ten or more had the right sign. Within one oxidation state, the 2708 changes were off by 67% of their measured mean size, and 92% of the 1736 of a power of ten or more had the right sign. The check of ωB97M-V, whose marks were 2 powers of ten, 50% and 85%, was missed. For the 172 with a ligand that we class, like this one, as binding by two donors, the mean error was +2.3, with a standard deviation of 1.8. For the 22 with this case's charges, the mean error was +1.6, with a standard deviation of 1.7. For the 3 with this ligand, the mean error was +3.5. Too few have this ion to give an error for those.", "scatter": "Independent searches of one solute's outer waters scatter by about 6 kJ/mol, which here is a standard deviation of about 1.3 in the value.", "log₁₀ K of binding": {"ωB97M-V": 6.5, "PBE0-D3(BJ)": 8.0, "r²SCAN-D4": 8.1}, "agreement": "The 3 methods agree in sign, and span 1.6, or 25% of ωB97M-V's value. They share the structures and the model of the water, whose errors aren't in that spread."}, {"model": "with no outer waters", "equation": "[Ru(H₂O)₆]³⁺ + C₄H₄O₄²⁻ ⇌ [Ru(C₄H₅O₄)(OH)(H₂O)₄]⁺ + H₂O", "known_error": "Against 553 binding constants that were measured, or follow from measured constants, ωB97M-V's values with no outer waters were 9.3 powers of ten off on average (185% of their mean size), with a mean error of +9.3. The other methods' average misses were: PBE0-D3(BJ) 10.0, r²SCAN-D4 10.1, LC-ωPBE-D3(BJ) 10.4, CCSD(T) 9.1 (on 188). Between like-charged cases that differ only in the ion or the ligand, the 2741 changes were off by 121% of their measured mean size, and 93% of the 1754 of a power of ten or more had the right sign. Within one oxidation state, the 2708 changes were off by 120% of their measured mean size, and 93% of the 1736 of a power of ten or more had the right sign. The check of ωB97M-V, whose marks were 2 powers of ten, 50% and 85%, was missed. For the 172 with a ligand that we class, like this one, as binding by two donors, the mean error was +9.8, with a standard deviation of 4.6. For the 22 with this case's charges, the mean error was +14.4, with a standard deviation of 6.3. For the 3 with this ligand, the mean error was +10.1. Too few have this ion to give an error for those.", "log₁₀ K of binding": {"ωB97M-V": 26.8, "PBE0-D3(BJ)": 28.5, "r²SCAN-D4": 30.1, "LC-ωPBE-D3(BJ)": 26.2}, "agreement": "The 4 methods agree in sign, and span 3.9, or 15% of ωB97M-V's value. They share the structures and the model of the water, whose errors aren't in that spread.", "in_another_continuum": {"ωB97M-V in C-PCM": 46.1}}], "free_energy's_parts_kJ_per_mol": {"ωB97M-V energy in a vacuum": -2687.7, "ωB97M-V SMD solvation": 2522.8, "B3LYP-D4 nuclear motion, with spin and symmetry": 11.9, "total with no outer waters": -153.0, "ωB97M-V change to the model with outer waters": 115.7, "total with 12 outer waters": -37.3}, "species": [{"species": "[Ru(H₂O)₆]³⁺", "spin": "doublet", "spins_tried": ["doublet"], "ωB97M-V_⟨S²⟩": 0.752, "coordination_number": 6, "shape": "octahedral", "bonds_to_the_centre": [{"donor": "H₂O", "B3LYP-D4_lengths_Å": [2.025, 2.026, 2.033, 2.034, 2.084, 2.084], "ωB97M-V_bond_orders": [0.41, 0.41, 0.41, 0.41, 0.35, 0.35]}], "ωB97M-V_charges_e": {"Ru": 1.47, "H₂O, on average": 0.26}, "ωB97M-V_spin_on_the_centre": 0.92, "most_positive_proton": {"on": "O", "ωB97M-V_charge_e": 0.459, "B3LYP-D4_bond_length_Å": 0.975}, "ωB97M-V_levels_eV": {"highest filled": -10.667, "lowest empty": -1.834}, "ωB97M-V_dipole_D": 0.03, "ωB97M-V_SMD_solvation_energy_kJ_per_mol": -1990.6, "B3LYP-D4_zero_point_energy_kJ_per_mol": 409.2, "symmetry_number": 24, "searched": {"relaxations by the learned potential": 396, "constitutions ranked by DFT": 6, "forms that DFT began to relax": 10}, "its_clusters_with_outer_waters": [{"hydrogen_bonds_given_to_the_outer_waters": 12, "hydrogen_bonds_taken_from_them": 2, "ωB97M-V_charge_on_them_e": 0.99, "B3LYP-D4_bonds_to_the_centre_Å": {"H₂O": [2.018, 2.02, 2.039, 2.05, 2.105, 2.11]}, "ωB97M-V_chemical_potential_less_that_with_no_outer_waters_kJ_per_mol": -108.7}, {"hydrogen_bonds_given_to_the_outer_waters": 12, "hydrogen_bonds_taken_from_them": 2, "ωB97M-V_charge_on_them_e": 0.98, "B3LYP-D4_bonds_to_the_centre_Å": {"H₂O": [2.026, 2.027, 2.041, 2.057, 2.096, 2.103]}, "ωB97M-V_chemical_potential_less_that_with_no_outer_waters_kJ_per_mol": -104.3}, {"hydrogen_bonds_given_to_the_outer_waters": 12, "hydrogen_bonds_taken_from_them": 2, "ωB97M-V_charge_on_them_e": 1.02, "B3LYP-D4_bonds_to_the_centre_Å": {"H₂O": [2.021, 2.027, 2.031, 2.058, 2.094, 2.121]}, "ωB97M-V_chemical_potential_less_that_with_no_outer_waters_kJ_per_mol": -104.6}]}, {"species": "C₄H₄O₄²⁻", "spin": "singlet", "ωB97M-V_most_negative_donor's_charge_e": -0.8, "ωB97M-V_levels_eV": {"highest filled": -9.354, "lowest empty": 1.169}, "ωB97M-V_dipole_D": 8.32, "ωB97M-V_SMD_solvation_energy_kJ_per_mol": -891.3, "B3LYP-D4_zero_point_energy_kJ_per_mol": 209.6, "symmetry_number": 2, "searched": {"relaxations by the learned potential": 176, "constitutions ranked by DFT": 1, "forms that DFT began to relax": 3}, "its_clusters_with_outer_waters": [{"hydrogen_bonds_given_to_the_outer_waters": 0, "hydrogen_bonds_taken_from_them": 10, "ωB97M-V_charge_on_them_e": -0.64, "ωB97M-V_chemical_potential_less_that_with_no_outer_waters_kJ_per_mol": -41.9}, {"hydrogen_bonds_given_to_the_outer_waters": 0, "hydrogen_bonds_taken_from_them": 11, "ωB97M-V_charge_on_them_e": -0.68, "ωB97M-V_chemical_potential_less_that_with_no_outer_waters_kJ_per_mol": -43.7}, {"hydrogen_bonds_given_to_the_outer_waters": 0, "hydrogen_bonds_taken_from_them": 8, "ωB97M-V_charge_on_them_e": -0.6, "ωB97M-V_chemical_potential_less_that_with_no_outer_waters_kJ_per_mol": -40.7}]}, {"species": "[Ru(C₄H₅O₄)(OH)(H₂O)₄]⁺", "spin": "doublet", "spins_tried": ["doublet"], "ωB97M-V_⟨S²⟩": 0.753, "coordination_number": 6, "shape": "octahedral", "opposite_each_other": ["H₂O and H₂O", "H₂O and OH", "H₂O and carboxyl O of C₄H₅O₄"], "bonds_to_the_centre": [{"donor": "carboxyl O of C₄H₅O₄", "B3LYP-D4_lengths_Å": [2.048], "ωB97M-V_bond_orders": [0.4]}, {"donor": "OH", "B3LYP-D4_lengths_Å": [1.924], "ωB97M-V_bond_orders": [0.76]}, {"donor": "H₂O", "B3LYP-D4_lengths_Å": [2.057, 2.081, 2.114, 2.133], "ωB97M-V_bond_orders": [0.39, 0.34, 0.29, 0.28]}], "ωB97M-V_charges_e": {"Ru": 1.34, "C₄H₅O₄": -0.52, "H₂O, on average": 0.16, "OH": -0.47}, "ωB97M-V_spin_on_the_centre": 0.86, "the_ligands'_movable_protons_are_on": {"carboxyl O": 1}, "most_positive_proton": {"on": "O", "ωB97M-V_charge_e": 0.447, "B3LYP-D4_bond_length_Å": 0.973}, "ωB97M-V_levels_eV": {"highest filled": -9.133, "lowest empty": -0.507}, "ωB97M-V_dipole_D": 8.33, "ωB97M-V_SMD_solvation_energy_kJ_per_mol": -328.3, "B3LYP-D4_zero_point_energy_kJ_per_mol": 555.8, "symmetry_number": 1, "searched": {"relaxations by the learned potential": 440, "constitutions ranked by DFT": 47, "forms that DFT began to relax": 18}, "B3LYP-D4_harmonic_wavenumbers_cm⁻¹": "27 50 69 85 98 110 116 136 148 161 179 182 193 201 217 224 243 251 284 293 338 357 396 404 411 427 454 490 525 540 572 577 606 609 658 672 727 730 754 766 776 847 888 893 944 991 1005 1043 1078 1147 1192 1224 1311 1326 1391 1425 1443 1451 1524 1584 1599 1614 1626 1717 2857 3076 3089 3141 3157 3311 3680 3712 3719 3742 3760 3786 3788 3792", "B3LYP-D4_atoms_Å": "Ru 0.000 0.000 0.000; O 0.291 1.129 -1.684; C -0.558 1.280 -2.633; O -1.781 1.023 -2.543; C 0.031 1.757 -3.947; C 1.084 0.768 -4.493; C 0.493 -0.593 -4.757; O 0.253 -1.426 -3.891; O 0.214 -0.818 -6.036; H 0.533 2.722 -3.777; H -0.777 1.910 -4.675; H 1.508 1.169 -5.423; H 1.892 0.645 -3.758; O 2.040 0.246 0.329; O 0.466 -1.677 -1.201; O -1.985 -0.348 -0.412; O -0.426 1.518 1.103; O -0.131 -1.193 1.764; H -0.345 2.341 0.592; H -0.192 -1.701 -6.139; H 2.474 -0.455 0.847; H 2.576 0.374 -0.474; H 0.013 -2.512 -1.001; H 0.409 -1.536 -2.182; H -2.144 0.219 -1.241; H -2.596 -0.061 0.288; H -0.741 -1.946 1.682; H -0.452 -0.682 2.528", "its_clusters_with_outer_waters": [{"hydrogen_bonds_given_to_the_outer_waters": 7, "hydrogen_bonds_taken_from_them": 6, "ωB97M-V_charge_on_them_e": 0.32, "B3LYP-D4_bonds_to_the_centre_Å": {"carboxyl O of C₄H₅O₄": [2.059], "OH": [1.962], "H₂O": [2.04, 2.065, 2.107, 2.118]}, "ωB97M-V_chemical_potential_less_that_with_no_outer_waters_kJ_per_mol": -41.4}], "the_first_cluster's_B3LYP-D4_atoms_Å": "Ru 0.000 0.000 0.000; O 0.287 1.204 -1.645; C -0.597 1.610 -2.470; O -1.833 1.612 -2.239; C -0.060 2.076 -3.810; C 0.755 0.973 -4.520; C -0.113 -0.222 -4.824; O -0.431 -1.052 -3.965; O -0.548 -0.280 -6.060; H 0.609 2.932 -3.632; H -0.892 2.416 -4.441; H 1.171 1.373 -5.454; H 1.580 0.647 -3.872; O 2.037 -0.094 0.058; O 0.082 -1.632 -1.331; O -2.053 0.001 -0.226; O -0.071 1.537 1.218; O -0.089 -1.219 1.731; H -0.219 2.360 0.726; H -1.198 -1.048 -6.223; H 2.451 -0.643 0.785; H 2.531 0.777 0.006; H -0.543 -2.399 -1.198; H -0.024 -1.354 -2.274; H -2.211 0.696 -0.930; H -2.625 0.195 0.583; H -0.371 -2.168 1.646; H -0.604 -0.800 2.455; O 2.127 2.282 2.625; H 1.309 1.940 2.179; H 2.455 1.537 3.151; O -0.593 -3.819 1.414; H -1.117 -3.910 0.579; H -1.013 -4.382 2.080; O -1.330 0.618 3.358; H -1.074 0.957 4.228; H -0.857 1.169 2.677; O -2.357 -2.088 -6.561; H -2.846 -2.044 -5.704; H -2.035 -3.001 -6.627; O -3.218 -1.534 -4.001; H -3.482 -0.585 -4.109; H -2.246 -1.479 -3.880; O 1.902 -3.591 0.171; H 1.576 -2.962 -0.498; H 1.094 -3.816 0.681; O -3.570 0.458 1.860; H -2.894 0.509 2.579; H -4.103 -0.326 2.059; O 3.285 2.234 0.148; H 3.021 2.364 1.093; H 4.251 2.160 0.157; O 3.167 -1.771 1.770; H 2.757 -2.527 1.276; H 2.736 -1.774 2.638; O -1.644 -3.662 -1.034; H -1.602 -4.366 -1.699; H -2.509 -3.181 -1.173; O -3.663 1.160 -4.220; H -4.521 1.488 -3.911; H -3.017 1.426 -3.521; O -3.738 -2.047 -1.347; H -3.228 -1.324 -0.931; H -3.655 -1.867 -2.315"}], "run_times": ["a search by a learned potential (OrbMol-v2, with a cheap continuum), with single points by B3LYP-D4 in C-PCM water in PySCF, 4 runs (3 to 19 atoms): 18 to 195 s each on 8 vCPUs (AMD EPYC).", "relaxation of the likeliest forms by B3LYP-D4 in C-PCM water, in PySCF, 2 runs (19 atoms): 747 to 863 s each on 8 vCPUs (AMD EPYC).", "a search by a learned potential (OrbMol-v2, with a cheap continuum), with single points and forces by B3LYP-D4 in C-PCM water in PySCF (19 atoms): 160 s on 8 vCPUs (Intel Xeon).", "relaxation of the likeliest forms by B3LYP-D4 in C-PCM water, in PySCF, 2 runs (3 to 12 atoms): 17 to 123 s each on 4 vCPUs (AMD EPYC).", "vibrations by B3LYP-D4 in C-PCM water, in PySCF, 2 runs (3 to 12 atoms): 5 to 228 s each on 4 vCPUs (AMD EPYC, Intel Xeon).", "def2-TZVPD single points in PySCF, in four functionals in SMD water, and in ωB97M-V also in C-PCM and a vacuum, 7 runs (3 to 19 atoms): 11 to 653 s each on 4 vCPUs (AMD EPYC, Intel Xeon).", "vibrations by B3LYP-D4 in C-PCM water, in PySCF (19 atoms): 388 s on 16 vCPUs (AMD EPYC).", "a search of outer waters by a learned potential (OrbMol-v2, with a cheap continuum), 7 runs (48 to 64 atoms): 809 to 1,431 s each on 32 vCPUs (AMD EPYC, Intel Xeon).", "relaxation with outer waters by B3LYP-D4 in C-PCM water, in PySCF, 6 runs (48 to 55 atoms): 510 to 1,517 s each on 16 vCPUs (AMD EPYC, Intel Xeon).", "vibrations with outer waters by B3LYP-D4 in C-PCM water, in PySCF, 21 runs (48 to 64 atoms): 997 to 5,006 s each on 32 vCPUs (AMD EPYC, Intel Xeon).", "def2-TZVPD single points in PySCF, in three functionals in SMD water, 6 runs (48 to 55 atoms): 752 to 2,246 s each on 16 vCPUs (AMD EPYC).", "a search by a learned potential (OrbMol-v2, with a cheap continuum), with single points and forces by B3LYP-D4 in C-PCM water in PySCF, 2 runs (28 atoms): 1,173 to 1,265 s each on 16 vCPUs (AMD EPYC, Intel Xeon).", "relaxation of the likeliest forms by B3LYP-D4 in C-PCM water, in PySCF, 2 runs (28 atoms): 1,622 to 2,135 s each on 16 vCPUs (AMD EPYC).", "def2-TZVPD single points in PySCF, in four functionals in SMD water, and in ωB97M-V also in C-PCM and a vacuum, 4 runs (28 atoms): 922 to 1,392 s each on 8 vCPUs (AMD EPYC).", "vibrations by B3LYP-D4 in C-PCM water, in PySCF (28 atoms): 967 s on 32 vCPUs (Intel Xeon).", "relaxation with outer waters by B3LYP-D4 in C-PCM water, in PySCF (64 atoms): 2,076 s on 32 vCPUs (Intel Xeon).", "def2-TZVPD single points in PySCF, in three functionals in SMD water (64 atoms): 1,798 s on 32 vCPUs (Intel Xeon)."]}